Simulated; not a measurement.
{"material": "amorphous SiO₂/largely crystalline HfO₂ with an oxide layer of 75% Ba and 25% B", "family": "dipole layers between amorphous silica and largely crystalline hafnia", "design": {"dopant": "B", "codopant": "Ba", "share": 75}, "added_cations_1e14_per_cm2": {"B": 1.81, "Ba": 5.44}, "method": "Learned potentials made this structure. NEP89 quenched the two films, and PET-MAD relaxed them, and then, with every mass set to 25 u, melted the middle of the stack at 5000 K, held it at 3200 K for 4.5 ps, cooled it to 1400 K in 9 ps and then to 100 K, and relaxed it. r²SCAN at 500 eV (PAW, Γ point, dipole correction) then relaxed it for up to 12 steps, towards 0.12 eV/Å. Atoms tagged 0 stayed where the potentials put them, and those tagged 2 moved as one body. The undoped stacks' and crystalline oxides' values were calculated beforehand in the DFT code, with the same PAW files. A threshold shift is the vacuum step of a blank, which is the same stack with a layer of HfO₂, less this stack's.", "check_against_measurements": "This method missed its check: for six elements, differences between mean shifts were 0.32 V off, where 0.25 was allowed and predicting no change gives 0.44. That supports a large change's direction, and not its size. The other quantities are unchecked. No measured shift was compared for B. No measured shift was compared for Ba.", "limits": "There is no silicon channel, gate metal or fixed charge, and the layer was put at the interface by hand. The potentials have no explicit long-range electrostatics. PET-MAD's energies favour large dipoles more than r²SCAN's do, so it probably exaggerates differences between layers. The slab's free faces can set its gap. The melt's height is fixed by an assumed volume for each oxide, which the added thickness mostly repeats.", "note": "This is one small glass. Its step scatters from glass to glass by 0.6 to 1.2 V, depending on the layer, so only the mean of many is a prediction. A state's shares are as the DFT code divides it among the atoms, and another division would give other shares.", "zero_of_the_shifts": "The blank only adds HfO₂ to HfO₂, which should shift nothing, yet its vacuum step lies 0.26 ± 0.05 V from that of the stack with no layer, for an unknown cause. So the zero of these shifts is unsure by about that much, and those from the blank were mostly more negative than the measured ones.", "threshold_shift_of_all_cells_V": {"mean": -1.201, "standard_error": 0.093, "cells": 127, "mean_from_the_stack_with_no_layer": -0.94}, "r2SCAN": {"vacuum_step_hafnia_less_silica_eV": 1.06, "slab_gap_eV": 3.021, "highest_filled_state_shares": {"O": 0.95, "Si": 0.0, "Hf": 0.05, "Ba": 0.0, "B": 0.0}, "lowest_empty_state_shares": {"O": 0.7, "Si": 0.25, "Hf": 0.0, "Ba": 0.05, "B": 0.0}, "threshold_shift_V": -2.205, "largest_force_left_eV_per_angstrom": 0.097, "dopants": {"B": {"effective_coordination_number": 2.96, "oxygen_bond_angstrom": 1.378, "share_of_its_oxygens_on_Si": 0.0, "share_of_its_oxygens_on_Hf": 0.67}, "Ba": {"effective_coordination_number": 4.98, "oxygen_bond_angstrom": 2.633, "share_of_its_oxygens_on_Si": 0.46, "share_of_its_oxygens_on_Hf": 0.54}}, "Si_O_Si_bridges": 44, "oxygens_on_one_Si": 8, "O_O_bonds": 0}, "structure_from_the_learned_potentials": {"cell_angstrom": [10.5, 10.5, 29.0], "elements": "O O O O O O O O O Si O O Si Si O Si Si Si O O O O O O O Si O O O O O Si O O O O O O O O O O Si Si Si O Si O O O Si O O O Si Si O O Si Si Si O Si O Si Si O O Si O Si Si O Hf O O Hf Hf Hf O O Hf Hf O O O O Hf O O O O Hf Hf Hf Hf Hf O O O O Hf Hf O O O Hf O Hf O O O Hf Hf O O Hf O O Hf O Hf O O O Hf Hf O O O O O O Hf O O O O O O O O O O O Ba O Ba Ba B Ba B O O O Ba O O O O Ba", "tags": "01101110110101000101001000100111001000011100110111111101000100000100111121112212122111121122111111222112222212221121222222121221111122122212111111111111111111111", "positions_angstrom": [[2.528, 2.356, 7.548], [2.601, 8.495, 10.488], [7.768, 8.179, 9.624], [9.384, 2.866, 5.276], [2.527, 2.274, 12.065], [0.587, 3.943, 11.509], [3.308, 9.257, 16.711], [5.701, 1.542, 7.934], [5.162, 2.032, 12.47], [1.479, 7.655, 9.687], [9.777, 0.232, 5.545], [1.381, 6.175, 10.343], [1.121, 2.605, 8.322], [9.049, 0.446, 11.92], [4.651, 5.591, 5.006], [5.046, 5.304, 8.16], [5.757, 1.38, 6.321], [9.14, 9.202, 9.486], [10.267, 6.33, 7.361], [7.84, 1.48, 12.456], [6.161, 8.542, 7.663], [0.676, 4.146, 8.166], [4.16, 7.976, 12.537], [8.3, 8.687, 5.994], [2.06, 7.514, 8.146], [2.782, 2.344, 5.93], [3.714, 10.418, 11.739], [6.246, 7.569, 5.22], [6.214, 5.723, 7.128], [0.004, 8.362, 9.893], [8.862, 0.06, 10.317], [0.07, 5.414, 10.998], [2.756, 3.814, 5.242], [6.211, 10.37, 5.846], [6.719, 2.286, 10.317], [10.495, 1.789, 7.481], [9.468, 9.701, 8.0], [2.093, 6.323, 5.837], [4.251, 1.66, 5.708], [5.3, 8.886, 10.258], [1.198, 2.041, 9.816], [4.462, 7.011, 14.913], [6.706, 8.83, 6.166], [8.045, 3.649, 5.862], [3.978, 8.914, 11.222], [6.723, 4.063, 12.45], [3.29, 5.213, 5.824], [6.513, 8.274, 13.765], [10.45, 1.372, 12.044], [5.338, 6.569, 9.243], [3.89, 1.498, 11.578], [5.36, 3.995, 9.022], [4.165, 1.874, 10.031], [10.008, 6.242, 12.22], [1.117, 7.121, 6.875], [6.708, 2.559, 11.931], [1.428, 1.684, 5.281], [7.371, 4.934, 5.034], [9.78, 4.975, 8.127], [1.013, 2.394, 11.382], [6.162, 5.963, 5.523], [6.855, 2.518, 5.886], [9.676, 9.382, 6.429], [8.59, 4.231, 7.302], [10.389, 1.69, 5.849], [6.149, 8.019, 9.165], [3.717, 4.89, 7.355], [0.492, 8.458, 6.184], [4.963, 8.274, 14.025], [9.471, 5.248, 9.725], [5.497, 2.41, 9.268], [3.333, 10.428, 15.579], [3.525, 9.045, 23.994], [6.91, 4.136, 18.47], [10.436, 7.157, 18.57], [10.051, 9.034, 16.717], [1.776, 2.645, 23.564], [1.776, 7.894, 23.562], [3.14, 6.46, 16.416], [7.028, 6.604, 23.93], [2.031, 2.987, 17.803], [3.525, 5.23, 22.463], [5.276, 7.893, 23.562], [6.927, 7.109, 18.632], [0.375, 4.034, 16.443], [1.616, 6.924, 15.388], [6.931, 5.307, 20.317], [0.029, 10.48, 22.463], [3.544, 7.191, 18.288], [1.785, 8.465, 19.594], [0.024, 3.795, 23.987], [5.275, 9.36, 22.174], [4.145, 3.155, 17.222], [5.406, 1.25, 19.858], [5.154, 6.476, 19.69], [3.467, 9.29, 18.722], [8.784, 6.478, 19.69], [8.74, 8.549, 19.635], [0.027, 6.606, 23.93], [3.527, 1.355, 23.936], [1.776, 4.109, 22.172], [9.011, 1.497, 19.888], [6.972, 9.128, 18.749], [8.778, 9.364, 22.17], [1.778, 1.382, 21.982], [8.779, 6.635, 21.976], [8.776, 2.643, 23.557], [0.027, 9.047, 23.988], [1.911, 1.7, 19.66], [7.023, 3.793, 23.983], [5.273, 1.381, 21.976], [7.027, 1.354, 23.927], [10.481, 9.264, 18.766], [1.678, 6.43, 19.673], [5.276, 6.632, 21.978], [0.119, 2.595, 19.651], [5.274, 2.644, 23.557], [8.775, 4.112, 22.169], [8.782, 1.384, 21.974], [0.025, 5.229, 22.462], [1.778, 6.631, 21.979], [7.026, 10.477, 22.461], [0.026, 0.102, 20.403], [3.526, 3.796, 23.99], [3.964, 2.512, 19.205], [7.025, 5.229, 22.462], [3.526, 10.478, 22.468], [8.603, 5.041, 18.178], [0.021, 5.491, 20.396], [3.544, 0.231, 20.318], [3.434, 5.563, 20.373], [1.961, 0.114, 14.8], [1.779, 9.358, 22.17], [8.777, 7.896, 23.558], [7.083, 0.06, 20.348], [3.526, 6.604, 23.934], [0.026, 1.354, 23.934], [5.274, 4.11, 22.168], [5.388, 0.054, 18.264], [7.026, 9.045, 23.987], [7.13, 2.518, 19.608], [9.095, 0.414, 18.275], [5.084, 4.941, 18.233], [1.702, 0.244, 18.348], [7.619, 9.228, 16.809], [4.255, 4.68, 13.438], [4.472, 9.763, 14.532], [7.654, 6.903, 12.104], [9.789, 6.302, 16.253], [8.86, 9.654, 16.311], [0.79, 8.725, 13.697], [1.329, 4.12, 17.364], [9.163, 9.547, 12.629], [3.608, 4.532, 15.834], [6.149, 2.942, 16.969], [6.56, 0.761, 15.372], [3.898, 1.394, 16.093], [1.824, 5.347, 17.841], [8.929, 0.099, 15.349], [5.13, 8.498, 19.675], [0.334, 1.484, 16.269]]}, "structure_after_r2SCAN": {"cell_angstrom": [10.5, 10.5, 29.0], "elements": "O O O O O O O O O Si O O Si Si O Si Si Si O O O O O O O Si O O O O O Si O O O O O O O O O O Si Si Si O Si O O O Si O O O Si Si O O Si Si Si O Si O Si Si O O Si O Si Si O Hf O O Hf Hf Hf O O Hf Hf O O O O Hf O O O O Hf Hf Hf Hf Hf O O O O Hf Hf O O O Hf O Hf O O O Hf Hf O O Hf O O Hf O Hf O O O Hf Hf O O O O O O Hf O O O O O O O O O O O Ba O Ba Ba B Ba B O O O Ba O O O O Ba", "tags": "01101110110101000101001000100111001000011100110111111101000100000100111121112212122111121122111111222112222212221121222222121221111122122212111111111111111111111", "positions_angstrom": [[2.528, 2.356, 7.548], [2.638, 8.371, 10.491], [7.786, 8.12, 9.595], [9.384, 2.866, 5.276], [2.512, 2.123, 12.05], [0.618, 3.872, 11.472], [3.4, 8.56, 16.718], [5.701, 1.542, 7.934], [5.154, 1.852, 12.442], [1.481, 7.602, 9.698], [9.777, 0.232, 5.545], [1.347, 6.107, 10.305], [1.121, 2.605, 8.322], [9.06, 0.346, 11.902], [4.651, 5.591, 5.006], [5.046, 5.304, 8.16], [5.757, 1.38, 6.321], [9.147, 9.154, 9.488], [10.267, 6.33, 7.361], [7.831, 1.341, 12.442], [6.161, 8.542, 7.663], [0.676, 4.146, 8.166], [4.299, 7.725, 12.431], [8.3, 8.687, 5.994], [2.06, 7.514, 8.146], [2.782, 2.344, 5.93], [3.72, 10.27, 11.753], [6.246, 7.569, 5.22], [6.214, 5.723, 7.128], [0.014, 8.314, 9.853], [8.859, 0.017, 10.289], [0.064, 5.335, 10.991], [2.756, 3.814, 5.242], [6.211, 10.37, 5.846], [6.695, 2.226, 10.318], [10.495, 1.789, 7.481], [9.468, 9.701, 8.0], [2.093, 6.323, 5.837], [4.251, 1.66, 5.708], [5.305, 8.871, 10.23], [1.201, 1.995, 9.79], [4.354, 6.514, 14.779], [6.706, 8.83, 6.166], [8.045, 3.649, 5.862], [4.01, 8.771, 11.238], [6.7, 3.901, 12.473], [3.29, 5.213, 5.824], [6.551, 7.683, 13.823], [10.419, 1.325, 12.003], [5.354, 6.554, 9.236], [3.877, 1.343, 11.559], [5.34, 3.973, 9.01], [4.145, 1.801, 10.026], [9.944, 6.112, 12.211], [1.117, 7.121, 6.875], [6.693, 2.399, 11.952], [1.428, 1.684, 5.281], [7.371, 4.934, 5.034], [9.78, 4.975, 8.127], [1.006, 2.31, 11.366], [6.162, 5.963, 5.523], [6.855, 2.518, 5.886], [9.676, 9.382, 6.429], [8.59, 4.231, 7.302], [10.389, 1.69, 5.849], [6.17, 8.012, 9.166], [3.717, 4.89, 7.355], [0.492, 8.458, 6.184], [4.987, 7.782, 13.996], [9.444, 5.191, 9.718], [5.472, 2.381, 9.287], [3.385, 9.815, 15.655], [3.649, 8.232, 24.05], [7.049, 3.359, 18.572], [10.551, 6.372, 18.636], [10.16, 8.241, 16.781], [1.9, 1.831, 23.62], [1.9, 7.08, 23.618], [3.159, 5.902, 16.424], [7.151, 5.791, 23.986], [2.163, 2.325, 17.874], [3.649, 4.416, 22.52], [5.4, 7.079, 23.618], [7.059, 6.305, 18.688], [0.572, 3.346, 16.409], [1.591, 6.257, 15.424], [7.071, 4.518, 20.38], [0.153, 9.666, 22.519], [3.725, 6.473, 18.302], [1.925, 7.688, 19.617], [0.147, 2.981, 24.044], [5.398, 8.546, 22.23], [4.264, 2.538, 17.322], [5.53, 0.45, 19.917], [5.286, 5.709, 19.772], [3.608, 8.529, 18.75], [8.923, 5.684, 19.78], [8.862, 7.744, 19.701], [0.15, 5.792, 23.986], [3.651, 0.541, 23.992], [1.9, 3.295, 22.228], [9.121, 0.675, 19.959], [7.098, 8.323, 18.823], [8.902, 8.55, 22.226], [1.902, 0.569, 22.038], [8.903, 5.821, 22.032], [8.9, 1.829, 23.613], [0.151, 8.233, 24.044], [2.055, 0.925, 19.727], [7.147, 2.98, 24.039], [5.396, 0.567, 22.032], [7.151, 0.54, 23.983], [10.605, 8.458, 18.837], [1.802, 5.657, 19.744], [5.4, 5.818, 22.035], [0.229, 1.75, 19.629], [5.398, 1.83, 23.613], [8.899, 3.298, 22.225], [8.905, 0.57, 22.03], [0.149, 4.415, 22.518], [1.902, 5.817, 22.035], [7.15, 9.664, 22.517], [0.122, -0.725, 20.454], [3.65, 2.982, 24.046], [4.102, 1.721, 19.251], [7.149, 4.415, 22.518], [3.65, 9.664, 22.524], [8.747, 4.23, 18.253], [0.159, 4.69, 20.443], [3.672, -0.562, 20.354], [3.555, 4.796, 20.413], [1.988, -0.489, 14.921], [1.903, 8.544, 22.226], [8.901, 7.082, 23.614], [7.204, -0.743, 20.397], [3.65, 5.79, 23.99], [0.15, 0.54, 23.99], [5.397, 3.296, 22.224], [5.543, -0.729, 18.288], [7.15, 8.231, 24.043], [7.256, 1.708, 19.66], [9.166, -0.402, 18.326], [5.213, 4.15, 18.367], [1.822, -0.503, 18.403], [7.736, 8.407, 16.866], [4.12, 4.243, 13.511], [4.541, 9.252, 14.564], [7.504, 6.448, 11.986], [9.797, 5.523, 16.31], [8.966, 8.866, 16.401], [0.445, 8.27, 14.031], [1.488, 3.448, 17.372], [9.19, 9.449, 12.582], [3.775, 3.99, 15.928], [6.271, 2.232, 17.03], [6.634, 0.018, 15.674], [3.983, 0.74, 16.213], [1.953, 4.676, 17.856], [9.052, -0.706, 15.417], [5.268, 7.731, 19.74], [0.369, 0.815, 16.504]]}, "run_times": ["melt and quench of 2 cells with the learned potential PET-MAD, 64 runs (161 atoms): 2,412 to 5,776 s each on 4 vCPUs (AMD EPYC, Intel Xeon).", "r²SCAN relaxation, 127 runs (161 atoms): 145 to 1,361 s each on 16 vCPUs (AMD EPYC, Intel Xeon).", "HSE06 single point, 4 runs (161 atoms): 415 to 1,049 s each on 16 vCPUs (AMD EPYC, Intel Xeon)."]}